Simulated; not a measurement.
{"formula": "ScHf3Ru4", "space_group": "Pmmm", "property": "electric field gradients and quadrupole couplings", "method": {"name": "r²SCAN", "program": "dft", "known_error": "In our tests on 74 crystals, 83 quadrupole couplings of various elements lay typically 10% from the measured ones, and within 25% four times in five, though small ones can be far off."}, "notes": ["The gradients are for atoms at rest. Vzz is the tensor's principal value of largest size. A coupling is the size of eQVzz/h, for the isotope's tabulated quadrupole moment Q (Stone, IAEA, INDC(NDS)-0833, 2021). A site's number counts its element's sites in the structure's order.", "Spin–orbit coupling is left out, which can move the gradients at and beside Hf. In our tests it moved some heavy elements' by next to nothing, and Bi's in Bi₂Se₃ by over half."], "caution": "Some of these results are doubtful; see the notes after them.", "structure": {"cell": {"a": 3.224, "b": 4.556, "c": 9.103}, "sites": [["Sc", "1a", 0, 0, 0], ["Hf", "1c", 0, 0, 0.5], ["Hf", "2r", 0, 0.5, 0.2464], ["Ru", "1f", 0.5, 0.5, 0], ["Ru", "1h", 0.5, 0.5, 0.5], ["Ru", "2s", 0.5, 0, 0.2538]], "relaxed_in": "r²SCAN", "starting_structure": "a calculated one from the Alexandria database"}, "values": {"sites": {"Sc": {"Vzz_1e21_V_per_m2": -0.48, "asymmetry": 0.24, "Vzz_axis": "along b", "isotope": "45Sc", "quadrupole_coupling_size_MHz": 2.56, "highest_NQR_line_MHz": 0.545}, "Hf1": {"Vzz_1e21_V_per_m2": 2.13, "asymmetry": 0.76, "isotope": "177Hf", "quadrupole_coupling_size_MHz": 173, "highest_NQR_line_MHz": 34.9}, "Hf2": {"Vzz_1e21_V_per_m2": -1.2, "asymmetry": 0.24, "isotope": "177Hf", "quadrupole_coupling_size_MHz": 97.9, "highest_NQR_line_MHz": 20.9}, "Ru1": {"Vzz_1e21_V_per_m2": 0.96, "asymmetry": 0.2, "isotope": "101Ru", "quadrupole_coupling_size_MHz": 10.7, "highest_NQR_line_MHz": 3.18}, "Ru2": {"Vzz_1e21_V_per_m2": 1.29, "asymmetry": 0.59, "isotope": "101Ru", "quadrupole_coupling_size_MHz": 14.4, "highest_NQR_line_MHz": 4.08}, "Ru3": {"Vzz_1e21_V_per_m2": null}}}, "ground_state": {"method": "r²SCAN", "program": "dft", "energy_above_hull_meV_per_atom": 0, "magnetic_order": "none"}, "notes_on_the_results": {"notes": ["In 10²¹ V/m², Vzz comes out as −0.22 (asymmetry 0.56) at Ru3. That isn't given as a value, since it changes much with the k-points.", "At Sc, a coarser mesh of k-points changes the gradient by 17%.", "At Hf1, Hf2, Ru1 and Ru2, a coarser mesh of k-points may change the gradient by up to a quarter, or by 0.04 × 10²¹ V/m² where it is small."]}, "run_times": {"this_property": ["r²SCAN single point with electric field gradients, 2 runs (8 atoms): 15 s (1,400 k-points) and 30 s (2,808 k-points) on 16 vCPUs (AMD EPYC)."]}}